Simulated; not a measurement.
{"formula": "BaEr2Si3O10", "space_group": "P2_1/m", "property": "electric field gradients and quadrupole couplings", "method": {"name": "r²SCAN", "program": "our DFT code", "known_error": "In our tests on 74 crystals, 83 quadrupole couplings of various elements lay typically 10% from the measured ones, and within 25% four times in five, though small ones can be far off."}, "notes": ["The gradients are for atoms at rest. Vzz is the tensor's principal value of largest size. A coupling is the size of eQVzz/h, for the isotope's tabulated quadrupole moment Q (Stone, IAEA, INDC(NDS)-0833, 2021). A site's number counts its element's sites in the structure's order.", "Any hyperfine field from the 4f moments of Er is left out.", "The remaining notes are on the crystal's structure and ground state.", "Er is calculated as trivalent, with its 4f electrons held in the core, so their moment and levels are left out. Its PAW file is pslibrary's, regenerated with an added f projector that was set by agreement with VASP.", "The gap in r²SCAN is usually too narrow, but the 4f levels that are left out, above all Pr's and Tb's, can really lie inside a wide gap, and make the real one narrower still."], "caution": "Some of these results are doubtful; see the notes after them.", "values": {"sites": {"Ba": {"Vzz_1e21_V_per_m2": 10.2, "asymmetry": 0.19, "isotope": "137Ba", "quadrupole_coupling_size_MHz": 58.4, "highest_NQR_line_MHz": 29.4}, "Er": {"Vzz_1e21_V_per_m2": null}, "Si1": {"Vzz_1e21_V_per_m2": 1.72, "asymmetry": 0.84}, "Si2": {"Vzz_1e21_V_per_m2": 3.38, "asymmetry": 0.7}, "O1": {"Vzz_1e21_V_per_m2": 4.48, "asymmetry": 0.18, "Vzz_axis": "towards a neighbouring Si", "isotope": "17O", "quadrupole_coupling_size_MHz": 2.77, "highest_NQR_line_MHz": 0.826}, "O2": {"Vzz_1e21_V_per_m2": 5.07, "asymmetry": 0.12, "Vzz_axis": "towards a neighbouring Si", "isotope": "17O", "quadrupole_coupling_size_MHz": 3.14, "highest_NQR_line_MHz": 0.938}, "O3": {"Vzz_1e21_V_per_m2": 4.42, "asymmetry": 0.09, "Vzz_axis": "towards a neighbouring Si", "isotope": "17O", "quadrupole_coupling_size_MHz": 2.74, "highest_NQR_line_MHz": 0.819}, "O4": {"Vzz_1e21_V_per_m2": 4.37, "asymmetry": 0.12, "Vzz_axis": "towards a neighbouring Si", "isotope": "17O", "quadrupole_coupling_size_MHz": 2.7, "highest_NQR_line_MHz": 0.809}, "O5": {"Vzz_1e21_V_per_m2": 4.56, "asymmetry": 0.35, "Vzz_axis": "towards a neighbouring Si", "isotope": "17O", "quadrupole_coupling_size_MHz": 2.83, "highest_NQR_line_MHz": 0.828}, "O6": {"Vzz_1e21_V_per_m2": 7.66, "asymmetry": 0.42, "Vzz_axis": "at 22° to its shortest bond (to Si)", "isotope": "17O", "quadrupole_coupling_size_MHz": 4.74, "highest_NQR_line_MHz": 1.38}}}, "structure": {"cell": {"a": 5.376, "b": 12.154, "c": 6.822, "beta": 106.68}, "sites": [["Ba", "2e", 0.2396, 0.25, 0.4812], ["Er", "4f", 0.1549, 0.5999, 0.1823], ["Si", "2e", 0.4196, 0.25, 0.0119], ["Si", "4f", 0.3048, 0.5599, 0.7131], ["O", "2e", 0.1241, 0.25, 0.8637], ["O", "2e", 0.634, 0.25, 0.8881], ["O", "4f", 0.1034, 0.5488, 0.8528], ["O", "4f", 0.1612, 0.6207, 0.5008], ["O", "4f", 0.438, 0.056, 0.6924], ["O", "4f", 0.4519, 0.1426, 0.162]], "relaxed_in": "r²SCAN", "starting_structure": "a measured one from the Crystallography Open Database"}, "ground_state": {"method": "r²SCAN", "program": "our DFT code", "energy_above_hull_meV_per_atom": 0, "magnetic_order_without_4f_moments": "none"}, "notes_on_the_results": {"notes": ["In 10²¹ V/m², Vzz comes out as +12.0 (asymmetry 0.70) at Er. That isn't given as a value, since the 4f electrons are frozen as a round shell, which leaves out their own gradient.", "By Löwdin's projections, O2's p orbital along the axis of Vzz holds 1.63 electrons, and the two across it 1.74 each on average; O5's p orbital along the axis of Vzz holds 1.62 electrons, and the two across it 1.75 each on average; O6's p orbital along the axis of Vzz holds 1.59 electrons, and the two across it 1.79 each on average. These counts move charge from anions to cations, so they compare only between sites with like neighbours, and to about 0.03 electron. In our tests an imbalance of under 0.2 electron followed the gradient poorly.", "Where the asymmetry is near 1, Vzz's sign and axis say little."]}, "run_times": {"this_property": ["Our DFT code, r²SCAN single point with electric field gradients (32 atoms, 105 k-points): 15 s on 16 vCPUs (AMD EPYC).", "Our DFT code, r²SCAN single point (32 atoms, 105 k-points): 27 s on 16 vCPUs (AMD EPYC).", "Together these used 11 vCPU-minutes."]}}